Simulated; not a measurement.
{"material": "A free film of wurtzite (P6₃mc) AlN with (11-20) faces, 10 layers of cations thick, at its crystal's own lattice, with 1 × (NH3 taken up) on each face of the cell", "series": ["A free film of wurtzite (P6₃mc) AlN with (11-20) faces, 10 layers of cations thick, at its crystal's own lattice, with both faces ended alike. What changes is the ending.", "A free film of a compound in the phase wurtzite (P6₃mc) with (11-20) faces, 10 layers of cations thick, at its crystal's own lattice, with 1 × (NH3 taken up) on each face of the cell. What changes is the compound."], "method": "Plane-wave PAW DFT in VASP 6.6.1, with static nuclei and a 600 eV cutoff, on a neutral periodic film of Al20N22H6 with 14 Å of vacuum and a dipole correction. It was cut from the crystal's r²SCAN+rVV10 structure (indexed on a cell of 3.102, 3.102 and 4.970 Å at 90.0°, 90.0° and 120.0°), with a face of 4.970 × 5.372 Å at 90.0°. Energies are on a 2×3 k-mesh that is shifted off Γ. Levels are on a 4×4 one with Γ, which can miss a band's edge, and so are HSE06's energies, as differences from r²SCAN+rVV10's. One-shot HSE06 is HSE06's energy and levels on r²SCAN+rVV10's orbitals, without self-consistency. There is no vibrational energy, substrate or electrode. The learned potential PET-MAD, with an electrostatic term of ours, relaxed 483 arrangements of a face on 1 cut of the crystal, with the inside held, and then 44 whole films. With its steps, r²SCAN+rVV10 relaxed 3 structures, and this is the lowest that keeps the phase. The others ended +0.06 and +0.13 eV from it. No larger cell was searched, and no other phase unless the film fell into it. Every atom was free, with no symmetry. The other functionals' values are single points on that structure and on its crystal's. By our own marks, a film keeps its phase if at most a twentieth of its middle layers' bonds break, as few are new, and as vectors they lie within 0.28 Å of the crystal's on average. A bond that moves by over 1.2 Å counts as broken.", "known_errors": ["r²SCAN+rVV10's adsorption energies of water, with no vibrations, against 10 heats measured on oxides' powders: 39% off on average (our mark is 25%), and 10 are too large in size; the changes between them are 59% off (mark 50%), and 26 of 33 go the right way. This missed our marks.", "r²SCAN+rVV10's adsorption energies of water and ammonia, with no vibrations, against 6 from thermal desorption off single faces of TiO2 and MgO: 24% off on average (our mark is 25%), and 5 are too large in size; the changes between them are 40% off (mark 50%), and 6 of 6 go the right way. This met our marks.", "r²SCAN+rVV10's surface energies with water, against 7 measured on powders: 62% off on average (our mark is 25%), and 0 are too large in size; the changes between them are 92% off (mark 50%), and 13 of 17 go the right way. This missed our marks.", "The crystals' ionisation energies in HSE06, one-shot or self-consistent, against 9 from photoemission on oxides and GaN: 7% off on average (our mark is 10%), and 3 are too large in size; the changes between them are 71% off (mark 50%), and 24 of 27 go the right way. This missed our marks.", "A search with twice the effort, from another seed, found a lower form, by over 0.02 J/m², in 3 of 34 films with an ending or moved ions that keep their phase. The largest gain was 0.09 J/m², or 8% of their mean surface energy.", "The records give the forms so found, but a film with no such start may have missed as much.", "With hydrogen on the faces, the levels depend on which of several nearly tied arrangements is lowest. In 33 of our first 94 watered films with several forms, those within 0.1 eV of each other differed by over 0.5 eV in the vacuum's step, and by up to 1.9 eV, or 30% of an ionisation energy.", "In PBEsol, Quantum ESPRESSO's energies for each area differ from VASP's by 1.1% on average, in 82 of our bare films.", "On average over the 39 of our bare AlN films that had both, one-shot HSE06 differs from self-consistent HSE06 by 0.2% in the energy for each area, +0.12 eV (+1.9%) in the ionisation energy and +0.01 eV (+0.3%) in the gap."], "thickness_at_the_crystal's_density_nm": 1.55, "r²SCAN+rVV10_phase": "Of the 48 bonds that its middle has as cut, it has broken 0, and it has made 0 new. As vectors they lie 0.02 Å from the crystal's. The coordination there is 4.0. So it keeps its phase.", "energies": {"about": "The film's energy over that of its crystal and the gases, for the area of its two faces, so it's their mean. The cell takes up 2 NH3, as free molecules at 0 K.", "surface_energy_J_per_m2": {"r²SCAN+rVV10": 1.475, "r²SCAN": 1.359, "PBEsol": 1.283, "LDA": 1.21, "one-shot HSE06": 1.354, "spread_as_percent_of_the_main_value": 18}, "the_compound's_usual_phase": "wurtzite (P6₃mc)", "the_film's_energy_over_that_phase's_crystal_and_the_gases_meV_per_cation": {"r²SCAN+rVV10": 245.7, "r²SCAN": 226.4, "PBEsol": 213.8, "LDA": 201.6, "one-shot HSE06": 225.6}, "coverage": "3.75 × (NH3 taken up) per nm²", "energy_of_the_change_from_the_bare_film_eV": {"for": "each (NH3 taken up)", "r²SCAN+rVV10": -2.113, "r²SCAN": -1.972, "PBEsol": -1.934, "LDA": -2.285, "one-shot HSE06": -1.831, "methods_agree_on_the_sign": "yes"}}, "r²SCAN+rVV10_stress": {"about": "The film's stress beyond its crystal's, as the mean of its two faces. It's positive where a face would shrink, and x is along the cell's first axis.", "surface_stress_N_per_m": {"xx": -0.99, "yy": -1.14, "xy": 0.0}}, "r²SCAN+rVV10_polarisation": {"cations'_mean_shift_against_the_anions_along_x_y_and_the_normal_A": {"in_the_crystal": [0.588, 0.0, 0.0], "in_the_film's_middle": [0.588, 0.0, 0.0]}, "about_that_shift": "The film's is the crystal's, plus the mean change in each middle cation's offset from the centre of the 5 anions that are its nearest in the unstrained crystal.", "that_shift_in_the_middle_along_the_crystal's_as_percent_of_it": 100}, "levels_eV": {"the_top's_vacuum_over_the_bottom's": {"r²SCAN+rVV10": 0.0, "r²SCAN": 0.0, "PBEsol": 0.0, "LDA": 0.0}, "about_the_edges": "Against the vacuum beside each face. The film's own edges are its last filled and first empty levels, wherever in the film they lie. The crystal's edges are those of the bulk, placed by the mean potential at the middle layers' cations, so they leave out surface states and confinement.", "the_film's_own_edges": {"r²SCAN+rVV10": {"top": {"ionisation_energy": 5.4, "electron_affinity": 2.05}, "bottom": {"ionisation_energy": 5.4, "electron_affinity": 2.05}, "gap": 3.36}, "one-shot HSE06": {"top": {"ionisation_energy": 6.09, "electron_affinity": 1.84}, "bottom": {"ionisation_energy": 6.09, "electron_affinity": 1.84}, "gap": 4.25}}, "the_crystal's_edges": {"r²SCAN+rVV10": {"top": {"ionisation_energy": 5.94, "electron_affinity": 1.02}, "bottom": {"ionisation_energy": 5.94, "electron_affinity": 1.02}, "gap": 4.92}, "one-shot HSE06": {"top": {"ionisation_energy": 6.51, "electron_affinity": 0.91}, "bottom": {"ionisation_energy": 6.51, "electron_affinity": 0.91}, "gap": 5.6}}, "change_in_the_crystal's_ionisation_energy_from_the_bare_film_as_the_faces'_mean": {"r²SCAN+rVV10": -0.28, "one-shot HSE06": -0.27, "methods_agree_on_the_sign": "yes"}}, "r²SCAN+rVV10_structure": {"about": "Coordinations are Hoppe's effective ones, with their weighted bond lengths. An anion's charge is Bader's, with its hydrogens'. A face's anions are those down to 1.2 Å under its outer layer of cations.", "space_group_within_0.05_A": "P2_1", "its_cut_leaves_two_like_faces": true, "the_crystal": {"coordination": 4.0, "bond_A": 1.888, "bader_charge_e": 2.41, "anions": ["2 N on 4 cations at 1.89 Å, -2.41 e"]}, "layers_of_cations_from_the_top": {"coordination": [3.5, 4.0, 4.0, 4.0, 4.0, 4.0, 4.0, 4.0, 4.0, 3.5], "bond_A": [1.842, 1.882, 1.891, 1.888, 1.888, 1.888, 1.888, 1.891, 1.882, 1.842], "bader_charge_e": [2.38, 2.42, 2.41, 2.42, 2.42, 2.42, 2.42, 2.41, 2.42, 2.38]}, "spacings_between_them_A": [1.466, 1.569, 1.547, 1.552, 1.551, 1.552, 1.547, 1.569, 1.466], "their_changes_from_the_crystal's_percent": [-5.5, 1.1, -0.2, 0.1, 0.0, 0.1, -0.2, 1.2, -5.5], "each_face's_anions_and_any_foreign_ones_inside": {"top": ["1 N on 3 cations at 1.81 Å, -2.32 e", "1 NH on 3 cations at 1.88 Å, -1.65 e", "1 NH2 on 1 cation at 1.83 Å, -0.79 e"], "bottom": ["1 N on 3 cations at 1.81 Å, -2.32 e", "1 NH on 3 cations at 1.88 Å, -1.65 e", "1 NH2 on 1 cation at 1.83 Å, -0.79 e"]}, "cell_A": [[4.97, 0.0, 0.0], [0.0, 5.372, 0.0], [0.0, 0.0, 32.9]], "fractional_positions": {"H": "0.8730 0.7316 0.7867; 0.8871 0.4758 0.7590; 0.4718 0.7525 0.7352; 0.9708 0.7540 0.2648; 0.3861 0.0309 0.2411; 0.3724 0.7754 0.2133", "N": "0.8548 0.6624 0.7582; 0.3731 0.8365 0.7110; 0.8795 0.1572 0.7110; 0.8823 0.6642 0.6655; 0.3794 0.3337 0.6648; 0.3824 0.8343 0.6181; 0.8826 0.1683 0.6177; 0.8824 0.6692 0.5709; 0.3819 0.3361 0.5706; 0.8821 0.1695 0.5236; 0.3822 0.8360 0.5236; 0.8821 0.6698 0.4764; 0.3819 0.3364 0.4764; 0.8815 0.1699 0.4294; 0.3819 0.8367 0.4291; 0.3819 0.3378 0.3823; 0.8817 0.6717 0.3819; 0.8784 0.1726 0.3352; 0.3813 0.8421 0.3345; 0.3785 0.3493 0.2890; 0.8721 0.6700 0.2889; 0.3539 0.8443 0.2418", "Al": "0.9919 0.8320 0.7146; 0.5258 0.1460 0.7055; 0.9976 0.3313 0.6665; 0.5041 0.6626 0.6644; 0.9992 0.8340 0.6186; 0.5019 0.1671 0.6170; 0.0000 0.3357 0.5709; 0.5009 0.6691 0.5706; 0.0003 0.8361 0.5237; 0.5006 0.1693 0.5234; 0.0005 0.3366 0.4766; 0.5002 0.6697 0.4763; 0.0004 0.8368 0.4294; 0.4996 0.1703 0.4291; 0.0013 0.3389 0.3830; 0.4985 0.6721 0.3814; 0.0031 0.8437 0.3355; 0.4966 0.1751 0.3335; 0.0247 0.3605 0.2945; 0.4909 0.6745 0.2855"}}, "run_times": ["a crystal's r²SCAN+rVV10 relaxation in VASP, with steps from PET-MAD (4 atoms): 162 s on 8 vCPUs (AMD EPYC).", "a search of the faces with the learned potential PET-MAD, 5 runs (40 to 48 atoms): 148 to 362 s each on 16 vCPUs (AMD EPYC, Intel Xeon).", "a film's r²SCAN+rVV10 relaxation in VASP, with steps from PET-MAD, 4 runs (40 to 48 atoms): 472 to 722 s each on 16 vCPUs (AMD EPYC, Intel Xeon).", "relaxations with the learned potential PET-MAD (48 atoms): 34 s on 8 vCPUs (AMD EPYC).", "a film's single points in VASP, in r²SCAN+rVV10, r²SCAN, PBEsol and the LDA, with Bader's charges by critic2, 2 runs (40 to 48 atoms): 481 to 842 s each on 16 vCPUs (AMD EPYC, Intel Xeon).", "a film's one-shot HSE06 single point in VASP, after one in r²SCAN+rVV10 (48 atoms): 483 s on 32 vCPUs (Intel Xeon).", "a crystal's single points in VASP, in r²SCAN+rVV10, r²SCAN, PBEsol and the LDA, with Bader's charges by critic2, 2 runs (4 atoms): 127 to 229 s each on 8 vCPUs (AMD EPYC, Intel Xeon).", "a crystal's one-shot HSE06 single point in VASP, after one in r²SCAN+rVV10, 2 runs (4 atoms): 73 to 125 s each on 8 vCPUs (AMD EPYC, Intel Xeon).", "a film's one-shot HSE06 single point in VASP, after one in r²SCAN+rVV10 (40 atoms): 622 s on 16 vCPUs (AMD EPYC).", "a molecule's r²SCAN+rVV10 relaxation in VASP, and its single points in the other functionals (4 atoms): 344 s on 16 vCPUs (Intel Xeon)."]}